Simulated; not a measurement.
{"formula": "GaSeI", "space_group": "Pca2_1", "property": "band gap", "method": {"name": "HSE06, without phonons or spin–orbit coupling, but for the values that name the coupling", "program": "dft", "known_error": "In our tests on 150 semiconductors to which it gave 1 to 4 eV, HSE06 missed the measured gap by 0.3 eV on average, and was up to about 1 eV too narrow in ionic ones."}, "notes": ["The change that spin–orbit coupling makes to the gap is from HSE06 made self-consistent with it.", "In our tests on 16 gaps under 4 eV, HSE06 with the coupling was 0.2 eV narrower than measured on average, and it can be 1 eV narrower in an ionic crystal."], "structure": {"cell": {"a": 6.697, "b": 8.971, "c": 6.379}, "sites": [["Ga", "4a", 0.0895, 0.1119, 0], ["Se", "4a", 0.0621, 0.1196, 0.3848], ["I", "4a", 0.0455, 0.644, 0.375]], "relaxed_in": "r²SCAN+rVV10", "starting_structure": "a calculated one, made by putting other elements into a structure from the Materials Project or the Crystallography Open Database and relaxing it with the learned potential PET-OMat"}, "values": {"band_gap_eV": 2.93, "gap_type": "direct", "valence_top_at": "Γ", "conduction_bottom_at": "Γ", "least_direct_gap_eV": 2.93, "band_gap_with_spin_orbit_eV": 2.64, "least_direct_gap_with_spin_orbit_eV": 2.64}, "ground_state": {"method": "r²SCAN+rVV10", "program": "dft", "energy_above_hull_meV_per_atom": 0, "band_gap_eV": 2.39, "band_gap_with_spin_orbit_eV": 2.12, "magnetic_order": "none"}, "run_times": {"this_property": ["HSE06 single point with band energies, 2 runs (12 atoms): 19 s (12 k-points, bands at 1 k-point) and 86 s (24 k-points, bands at 6 k-points) on 16 vCPUs (Intel Xeon).", "HSE06+SOC single point with band energies (12 atoms, 12 k-points, bands at 1 k-point): 2.1 min on 32 vCPUs (Intel Xeon).", "Together these used 96 vCPU-minutes."]}}